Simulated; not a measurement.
{"material": "amorphous Tb₀.₇B₀.₃O₁.₅ on GaN", "family": "amorphous insulators on GaN and silicon carbide", "design": {"channel": "GaN", "host": "Tb", "guest": "B", "share": 0.3, "nitrogen": 0}, "what": "one periodic stack of amorphous Tb₀.₇B₀.₃O₁.₅ and GaN(0001), with two interfaces", "formula": "Ga120Tb31B13H18N120O75", "method": "Quenched from the melt with the learned potential PET-MAD, and partly relaxed in r²SCAN (our DFT code) with the channel's inner planes held. The barriers use this stack's line-up, HSE06 edges for the channel, and dielectric-dependent PBE0 edges for the vibrating glass. The channel is two mirrored halves, whose backs are capped with hydrogen and face each other across a gap.", "check_against_measurements": {"summary": "Barriers for holes were compared with 18 photoemission values from three groups, mostly of simple oxides on GaN. A change of insulator within one group's values was 0.63 eV off, against 1.03 eV for predicting no change, but among the metal oxides alone it was hardly better than predicting no change. Barriers for electrons failed the same check (1.6 eV off, no better than no change), and oxynitrides, the interface's own dipole and the other properties are unchecked.", "properties": {"barrier for holes": {"bar": "missed, with an error in a change of 0.63 eV, where 0.5 was allowed and predicting no change gives 1.03", "least_change_taken_as_resolved": "0.65 eV"}}, "failed": {"barrier for electrons": "an error in a change of 1.63 eV, against a bar of 0.50 and 1.60 for predicting no change"}}, "known_limit": "Against 12 measured cases on GaN and SiC, ten of this method's conduction edges were within about 0.8 eV, as often high as low. MgO's was about 3 eV too low, and that of an oxide of Al and Ti 1.5 eV too high. So a change in the barrier for electrons between insulators was no better than predicting none. Where our DFT code holds a lanthanide's 4f shell in the core, it uses pslibrary's PAW files with an added f projector. That projector was set by agreement with VASP, so a repeat in VASP isn't wholly independent.", "caveats": ["The learned potential treated Tb as Y. DFT has Tb with its 4f shell in the core, so the edges leave out any 4f levels.", "By our own rule, a cell is partly crystallised if its cations' strongest Bragg peak is over half a perfect crystal's. Glassy ones have 0.15 to 0.4 of it, and some lie between.", "The hybrid's gaps of these glasses can miss those of real films by about 2 eV either way. Silica's is 9.9 eV against a measured 8.9 (Afanas'ev and Stesmans, 2000), and MgO's barriers on GaN are 2.3 eV for holes and 0.1 for electrons, against a measured 1.2 and 2.8 (Supardan and colleagues, 2019)."], "quench_ps": 13.8, "partly_crystallised": false, "strongest_bragg_peak_of_the_cations": 0.197, "barriers_ev": {"electrons": 1.664, "holes": 1.519}, "r2scan_gap_at_one_k_point_ev": 2.329, "largest_force_left_ev_angstrom": 0.365, "structure_from_learned_potential": {"lattice_angstrom": [[9.567, 5.524, 0.0], [-9.567, 5.524, 0.0], [0.0, 0.0, 45.689]], "sites_fractional": [["Ga", 0.996, 0.4926, 0.6127], ["Ga", 0.1683, 0.829, 0.6125], ["Ga", 0.0029, 0.998, 0.6174], ["Ga", 0.1726, 0.3368, 0.6151], ["Ga", 0.3253, 0.6634, 0.6118], ["Ga", 0.3358, 0.1642, 0.6174], ["Ga", 0.5024, 0.5, 0.6123], ["Ga", 0.6663, 0.8339, 0.6135], ["Ga", 0.5028, 0.9944, 0.6139], ["Ga", 0.6661, 0.3288, 0.6142], ["Ga", 0.8378, 0.6673, 0.6133], ["Ga", 0.8424, 0.1708, 0.6133], ["N", 0.16, 0.6608, 0.5982], ["N", 0.3371, 0.9987, 0.6012], ["N", 0.1689, 0.165, 0.6021], ["N", 0.3362, 0.5023, 0.5994], ["N", 0.4973, 0.8279, 0.5994], ["N", 0.4983, 0.3293, 0.6002], ["N", 0.6713, 0.6701, 0.6], ["N", 0.8369, 0.9993, 0.6012], ["N", 0.6695, 0.1625, 0.6006], ["N", 0.8306, 0.4969, 0.5996], ["N", 0.0042, 0.8355, 0.6004], ["N", 0.007, 0.3328, 0.5985], ["Ga", 0.1654, 0.6657, 0.5563], ["Ga", 0.3341, 0.0008, 0.5578], ["Ga", 0.167, 0.1663, 0.5587], ["Ga", 0.3331, 0.4997, 0.557], ["Ga", 0.4998, 0.8327, 0.5569], ["Ga", 0.4992, 0.3319, 0.5576], ["Ga", 0.6675, 0.6674, 0.5572], ["Ga", 0.8347, 0.0001, 0.5579], ["Ga", 0.6673, 0.1663, 0.5575], ["Ga", 0.8329, 0.4995, 0.5572], ["Ga", 0.0005, 0.8344, 0.5575], ["Ga", 0.0015, 0.3334, 0.5567], ["N", 0.0, 0.5, 0.5433], ["N", 0.1667, 0.8333, 0.5433], ["N", 0.0, 0.0, 0.5433], ["N", 0.1667, 0.3333, 0.5433], ["N", 0.3333, 0.6667, 0.5433], ["N", 0.3333, 0.1667, 0.5433], ["N", 0.5, 0.5, 0.5433], ["N", 0.6667, 0.8333, 0.5433], ["N", 0.5, 0.0, 0.5433], ["N", 0.6667, 0.3333, 0.5433], ["N", 0.8333, 0.6667, 0.5433], ["N", 0.8333, 0.1667, 0.5433], ["Ga", 0.0, 0.5, 0.5004], ["Ga", 0.1667, 0.8333, 0.5004], ["Ga", 0.0, 0.0, 0.5004], ["Ga", 0.1667, 0.3333, 0.5004], ["Ga", 0.3333, 0.6667, 0.5004], ["Ga", 0.3333, 0.1667, 0.5004], ["Ga", 0.5, 0.5, 0.5004], ["Ga", 0.6667, 0.8333, 0.5004], ["Ga", 0.5, 0.0, 0.5004], ["Ga", 0.6667, 0.3333, 0.5004], ["Ga", 0.8333, 0.6667, 0.5004], ["Ga", 0.8333, 0.1667, 0.5004], ["N", 0.1667, 0.6667, 0.4864], ["N", 0.3333, 1.0, 0.4864], ["N", 0.1667, 0.1667, 0.4864], ["N", 0.3333, 0.5, 0.4864], ["N", 0.5, 0.8333, 0.4864], ["N", 0.5, 0.3333, 0.4864], ["N", 0.6667, 0.6667, 0.4864], ["N", 0.8333, 1.0, 0.4864], ["N", 0.6667, 0.1667, 0.4864], ["N", 0.8333, 0.5, 0.4864], ["N", 0.0, 0.8333, 0.4864], ["N", 1.0, 0.3333, 0.4864], ["Ga", 0.1667, 0.6667, 0.4436], ["Ga", 0.3333, 1.0, 0.4436], ["Ga", 0.1667, 0.1667, 0.4436], ["Ga", 0.3333, 0.5, 0.4436], ["Ga", 0.5, 0.8333, 0.4436], ["Ga", 0.5, 0.3333, 0.4436], ["Ga", 0.6667, 0.6667, 0.4436], ["Ga", 0.8333, 1.0, 0.4436], ["Ga", 0.6667, 0.1667, 0.4436], ["Ga", 0.8333, 0.5, 0.4436], ["Ga", 0.0, 0.8333, 0.4436], ["Ga", 1.0, 0.3333, 0.4436], ["N", 0.0, 0.5, 0.4296], ["N", 0.1667, 0.8333, 0.4296], ["N", 0.0, 0.0, 0.4296], ["N", 0.1667, 0.3333, 0.4296], ["N", 0.3333, 0.6667, 0.4296], ["N", 0.3333, 0.1667, 0.4296], ["N", 0.5, 0.5, 0.4296], ["N", 0.6667, 0.8333, 0.4296], ["N", 0.5, 0.0, 0.4296], ["N", 0.6667, 0.3333, 0.4296], ["N", 0.8333, 0.6667, 0.4296], ["N", 0.8333, 0.1667, 0.4296], ["Ga", 0.0, 0.5, 0.3867], ["Ga", 0.1667, 0.8333, 0.3867], ["Ga", 0.0, 0.0, 0.3867], ["Ga", 0.1667, 0.3333, 0.3867], ["Ga", 0.3333, 0.6667, 0.3867], ["Ga", 0.3333, 0.1667, 0.3867], ["Ga", 0.5, 0.5, 0.3867], ["Ga", 0.6667, 0.8333, 0.3867], ["Ga", 0.5, 0.0, 0.3867], ["Ga", 0.6667, 0.3333, 0.3867], ["Ga", 0.8333, 0.6667, 0.3867], ["Ga", 0.8333, 0.1667, 0.3867], ["N", 0.1667, 0.6667, 0.3727], ["N", 0.3333, 1.0, 0.3727], ["N", 0.1667, 0.1667, 0.3727], ["N", 0.3333, 0.5, 0.3727], ["N", 0.5, 0.8333, 0.3727], ["N", 0.5, 0.3333, 0.3727], ["N", 0.6667, 0.6667, 0.3727], ["N", 0.8333, 1.0, 0.3727], ["N", 0.6667, 0.1667, 0.3727], ["N", 0.8333, 0.5, 0.3727], ["N", 0.0, 0.8333, 0.3727], ["N", 1.0, 0.3333, 0.3727], ["H", 0.3333, 1.0, 0.3504], ["H", 0.1667, 0.1667, 0.3504], ["H", 0.3333, 0.5, 0.3504], ["H", 0.5, 0.8333, 0.3504], ["H", 0.6667, 0.6667, 0.3504], ["H", 0.6667, 0.1667, 0.3504], ["H", 0.8333, 0.5, 0.3504], ["H", 0.0, 0.8333, 0.3504], ["H", 1.0, 0.3333, 0.3504], ["Ga", 0.0026, 0.5063, 0.0015], ["Ga", 0.1684, 0.8324, 0.0027], ["Ga", 0.0065, 0.0025, 0.9995], ["Ga", 0.1678, 0.3382, 0.9995], ["Ga", 0.3263, 0.6694, 0.0002], ["Ga", 0.3376, 0.1732, 0.0004], ["Ga", 0.4994, 0.5033, 0.9983], ["Ga", 0.662, 0.8346, 0.9979], ["Ga", 0.5008, 0.0125, 0.9975], ["Ga", 0.6671, 0.3368, 0.0031], ["Ga", 0.8372, 0.6709, 0.0003], ["Ga", 0.8351, 0.171, 0.9988], ["N", 0.1662, 0.6672, 0.0169], ["N", 0.3339, 0.0045, 0.0139], ["N", 0.1697, 0.172, 0.0136], ["N", 0.3348, 0.5056, 0.0133], ["N", 0.4968, 0.8402, 0.0118], ["N", 0.5003, 0.3403, 0.0153], ["N", 0.6666, 0.6703, 0.0129], ["N", 0.8341, 0.001, 0.0121], ["N", 0.6692, 0.1687, 0.0142], ["N", 0.835, 0.503, 0.0148], ["N", 0.0023, 0.8362, 0.0149], ["N", 0.0006, 0.3362, 0.0138], ["Ga", 0.1669, 0.6664, 0.0582], ["Ga", 0.3343, 0.001, 0.0567], ["Ga", 0.1672, 0.1673, 0.0565], ["Ga", 0.3339, 0.5007, 0.0563], ["Ga", 0.4997, 0.8347, 0.0557], ["Ga", 0.4996, 0.3347, 0.0573], ["Ga", 0.6663, 0.667, 0.056], ["Ga", 0.8333, 0.9999, 0.0557], ["Ga", 0.6671, 0.1661, 0.0568], ["Ga", 0.834, 0.5007, 0.0573], ["Ga", 0.0001, 0.8337, 0.0572], ["Ga", 1.0, 0.3334, 0.0566], ["N", 0.0, 0.5, 0.0709], ["N", 0.1667, 0.8333, 0.0709], ["N", 0.0, 0.0, 0.0709], ["N", 0.1667, 0.3333, 0.0709], ["N", 0.3333, 0.6667, 0.0709], ["N", 0.3333, 0.1667, 0.0709], ["N", 0.5, 0.5, 0.0709], ["N", 0.6667, 0.8333, 0.0709], ["N", 0.5, 0.0, 0.0709], ["N", 0.6667, 0.3333, 0.0709], ["N", 0.8333, 0.6667, 0.0709], ["N", 0.8333, 0.1667, 0.0709], ["Ga", 0.0, 0.5, 0.1137], ["Ga", 0.1667, 0.8333, 0.1137], ["Ga", 0.0, 0.0, 0.1137], ["Ga", 0.1667, 0.3333, 0.1137], ["Ga", 0.3333, 0.6667, 0.1137], ["Ga", 0.3333, 0.1667, 0.1137], ["Ga", 0.5, 0.5, 0.1137], ["Ga", 0.6667, 0.8333, 0.1137], ["Ga", 0.5, 0.0, 0.1137], ["Ga", 0.6667, 0.3333, 0.1137], ["Ga", 0.8333, 0.6667, 0.1137], ["Ga", 0.8333, 0.1667, 0.1137], ["N", 0.1667, 0.6667, 0.1277], ["N", 0.3333, 1.0, 0.1277], ["N", 0.1667, 0.1667, 0.1277], ["N", 0.3333, 0.5, 0.1277], ["N", 0.5, 0.8333, 0.1277], ["N", 0.5, 0.3333, 0.1277], ["N", 0.6667, 0.6667, 0.1277], ["N", 0.8333, 1.0, 0.1277], ["N", 0.6667, 0.1667, 0.1277], ["N", 0.8333, 0.5, 0.1277], ["N", 0.0, 0.8333, 0.1277], ["N", 1.0, 0.3333, 0.1277], ["Ga", 0.1667, 0.6667, 0.1705], ["Ga", 0.3333, 1.0, 0.1705], ["Ga", 0.1667, 0.1667, 0.1705], ["Ga", 0.3333, 0.5, 0.1705], ["Ga", 0.5, 0.8333, 0.1705], ["Ga", 0.5, 0.3333, 0.1705], ["Ga", 0.6667, 0.6667, 0.1705], ["Ga", 0.8333, 1.0, 0.1705], ["Ga", 0.6667, 0.1667, 0.1705], ["Ga", 0.8333, 0.5, 0.1705], ["Ga", 0.0, 0.8333, 0.1705], ["Ga", 1.0, 0.3333, 0.1705], ["N", 0.0, 0.5, 0.1845], ["N", 0.1667, 0.8333, 0.1845], ["N", 0.0, 0.0, 0.1845], ["N", 0.1667, 0.3333, 0.1845], ["N", 0.3333, 0.6667, 0.1845], ["N", 0.3333, 0.1667, 0.1845], ["N", 0.5, 0.5, 0.1845], ["N", 0.6667, 0.8333, 0.1845], ["N", 0.5, 0.0, 0.1845], ["N", 0.6667, 0.3333, 0.1845], ["N", 0.8333, 0.6667, 0.1845], ["N", 0.8333, 0.1667, 0.1845], ["Ga", 0.0, 0.5, 0.2274], ["Ga", 0.1667, 0.8333, 0.2274], ["Ga", 0.0, 0.0, 0.2274], ["Ga", 0.1667, 0.3333, 0.2274], ["Ga", 0.3333, 0.6667, 0.2274], ["Ga", 0.3333, 0.1667, 0.2274], ["Ga", 0.5, 0.5, 0.2274], ["Ga", 0.6667, 0.8333, 0.2274], ["Ga", 0.5, 0.0, 0.2274], ["Ga", 0.6667, 0.3333, 0.2274], ["Ga", 0.8333, 0.6667, 0.2274], ["Ga", 0.8333, 0.1667, 0.2274], ["N", 0.1667, 0.6667, 0.2414], ["N", 0.3333, 1.0, 0.2414], ["N", 0.1667, 0.1667, 0.2414], ["N", 0.3333, 0.5, 0.2414], ["N", 0.5, 0.8333, 0.2414], ["N", 0.5, 0.3333, 0.2414], ["N", 0.6667, 0.6667, 0.2414], ["N", 0.8333, 1.0, 0.2414], ["N", 0.6667, 0.1667, 0.2414], ["N", 0.8333, 0.5, 0.2414], ["N", 0.0, 0.8333, 0.2414], ["N", 1.0, 0.3333, 0.2414], ["H", 0.3333, 1.0, 0.2637], ["H", 0.1667, 0.1667, 0.2637], ["H", 0.3333, 0.5, 0.2637], ["H", 0.5, 0.8333, 0.2637], ["H", 0.6667, 0.6667, 0.2637], ["H", 0.6667, 0.1667, 0.2637], ["H", 0.8333, 0.5, 0.2637], ["H", 0.0, 0.8333, 0.2637], ["H", 1.0, 0.3333, 0.2637], ["O", 0.0644, 0.8969, 0.7553], ["B", 0.2169, 0.7162, 0.6671], ["O", 0.1743, 0.9117, 0.8402], ["B", 0.7237, 0.7043, 0.7242], ["O", 0.9641, 0.7219, 0.8595], ["O", 0.4861, 0.7941, 0.6924], ["O", 0.5309, 0.1391, 0.8176], ["O", 0.9787, 0.3382, 0.8299], ["O", 0.9741, 0.4542, 0.6518], ["O", 0.3539, 0.4171, 0.786], ["O", 0.8874, 0.2008, 0.6532], ["O", 0.1666, 0.7934, 0.9637], ["O", 0.607, 0.6138, 0.7082], ["O", 0.3789, 0.2021, 0.9604], ["Tb", 0.7805, 0.7498, 0.8688], ["O", 0.8487, 0.1797, 0.9581], ["O", 0.7722, 0.4052, 0.8354], ["Tb", 0.8357, 0.0189, 0.6858], ["O", 0.6511, 0.8634, 0.6541], ["B", 0.7096, 0.0887, 0.7308], ["O", 0.2043, 0.2546, 0.8387], ["O", 0.1425, 0.1152, 0.7792], ["O", 0.738, 0.0579, 0.8242], ["O", 0.9043, 0.1404, 0.7859], ["O", 0.1357, 0.6746, 0.9187], ["Tb", 0.4944, 0.4443, 0.7439], ["Tb", 0.9213, 0.9895, 0.7525], ["O", 0.1177, 0.4344, 0.7657], ["O", 0.5154, 0.0951, 0.869], ["Tb", 0.8209, 0.3671, 0.7215], ["O", 0.4995, 0.9605, 0.6554], ["O", 0.4398, 0.8739, 0.7766], ["B", 0.4979, 0.0463, 0.8408], ["Tb", 0.5038, 0.1366, 0.6842], ["O", 0.5741, 0.6953, 0.8487], ["O", 0.915, 0.4591, 0.7675], ["Tb", 0.3798, 0.4969, 0.854], ["O", 0.0753, 0.194, 0.9022], ["O", 0.4199, 0.6161, 0.7557], ["Tb", 0.4804, 0.086, 0.7632], ["O", 0.7295, 0.668, 0.753], ["O", 0.851, 0.6676, 0.6535], ["O", 0.5093, 0.0776, 0.9585], ["O", 0.9062, 0.3494, 0.8914], ["Tb", 0.0018, 0.7799, 0.6857], ["O", 0.3428, 0.3723, 0.7089], ["Tb", 0.0341, 0.8303, 0.9331], ["B", 0.3681, 0.5505, 0.7817], ["B", 0.8102, 0.0308, 0.8029], ["O", 0.8353, 0.8213, 0.7118], ["O", 0.6485, 0.3119, 0.6538], ["B", 0.5396, 0.8691, 0.6675], ["O", 0.2874, 0.6622, 0.9594], ["O", 0.7104, 0.1733, 0.7539], ["O", 0.5113, 0.2947, 0.7725], ["O", 0.6421, 0.8364, 0.9573], ["O", 0.4954, 0.5123, 0.9569], ["O", 0.2724, 0.0005, 0.7851], ["Tb", 0.9284, 0.6713, 0.7627], ["O", 0.8836, 0.5932, 0.7137], ["Tb", 0.6767, 0.4975, 0.6772], ["O", 0.7542, 0.0457, 0.9001], ["Tb", 0.0032, 0.3562, 0.9333], ["Tb", 0.4508, 0.6753, 0.9317], ["O", 0.6414, 0.3308, 0.9634], ["Tb", 0.355, 0.7761, 0.7322], ["Tb", 0.115, 0.2967, 0.7994], ["O", 0.0186, 0.1034, 0.7136], ["O", 0.6063, 0.3358, 0.7125], ["O", 0.2088, 0.3621, 0.6546], ["O", 0.0149, 0.7299, 0.8086], ["O", 0.0014, 0.9905, 0.6583], ["Tb", 0.386, 0.5481, 0.6804], ["B", 0.0463, 0.7906, 0.836], ["O", 0.5308, 0.2458, 0.9188], ["Tb", 0.5578, 0.8177, 0.8129], ["B", 0.5121, 0.2123, 0.9506], ["Tb", 0.9715, 0.5094, 0.8582], ["O", 0.399, 0.9914, 0.7219], ["O", 0.1657, 0.7937, 0.6526], ["Tb", 0.902, 0.1631, 0.8671], ["O", 0.2893, 0.661, 0.6524], ["O", 0.7324, 0.981, 0.7333], ["B", 0.1573, 0.6681, 0.9501], ["O", 0.3334, 0.1439, 0.6581], ["O", 0.348, 0.6102, 0.8068], ["Tb", 0.1283, 0.0633, 0.8683], ["O", 0.1958, 0.9688, 0.9014], ["O", 0.4357, 0.9039, 0.8372], ["O", 0.8497, 0.8235, 0.9115], ["O", 0.6983, 0.1302, 0.703], ["Tb", 0.5758, 0.0536, 0.9141], ["O", 0.4411, 0.8367, 0.9062], ["O", 0.7114, 0.5374, 0.8905], ["Tb", 0.3732, 0.2349, 0.8088], ["Tb", 0.2812, 0.2903, 0.9296], ["Tb", 0.1901, 0.198, 0.6825], ["B", 0.1606, 0.0031, 0.7732], ["Tb", 0.6773, 0.5119, 0.9366], ["O", 0.5192, 0.5184, 0.652], ["Tb", 0.7855, 0.2745, 0.8033], ["O", 0.1924, 0.7028, 0.6962], ["O", 0.8491, 0.6653, 0.9606], ["O", 0.1411, 0.662, 0.7624], ["Tb", 0.2672, 0.826, 0.8821], ["Tb", 0.6156, 0.3368, 0.8696], ["O", 0.4757, 0.372, 0.8457], ["B", 0.9478, 0.3362, 0.6666], ["O", 0.9663, 0.3398, 0.6958], ["O", 0.1875, 0.6592, 0.8488], ["O", 0.3657, 0.4853, 0.9016], ["O", 0.1702, 0.3432, 0.959], ["B", 0.0638, 0.517, 0.7652], ["O", 0.9212, 0.9759, 0.8548], ["O", 0.0249, 0.996, 0.9596], ["Tb", 0.8426, 0.9869, 0.9362], ["O", 0.7724, 0.8984, 0.7948], ["O", 0.0337, 0.5323, 0.9613], ["Tb", 0.2488, 0.7821, 0.8063]]}, "structure_after_r2scan": {"lattice_angstrom": [[9.567, 5.524, 0.0], [-9.567, 5.524, 0.0], [0.0, 0.0, 45.689]], "sites_fractional": [["Ga", 0.9942, 0.4914, 0.6128], ["Ga", 0.167, 0.8286, 0.6126], ["Ga", 0.0005, 0.997, 0.6172], ["Ga", 0.1712, 0.3362, 0.6149], ["Ga", 0.3234, 0.6628, 0.6119], ["Ga", 0.3341, 0.1633, 0.6171], ["Ga", 0.5014, 0.4991, 0.6123], ["Ga", 0.6637, 0.8322, 0.6134], ["Ga", 0.5014, 0.9937, 0.6138], ["Ga", 0.6645, 0.3277, 0.6144], ["Ga", 0.8371, 0.6667, 0.6138], ["Ga", 0.8408, 0.1698, 0.6132], ["N", 0.1583, 0.66, 0.5983], ["N", 0.3359, 0.9979, 0.6011], ["N", 0.1674, 0.1643, 0.6021], ["N", 0.3354, 0.5023, 0.5995], ["N", 0.4954, 0.8271, 0.5993], ["N", 0.4973, 0.3286, 0.6003], ["N", 0.6705, 0.6694, 0.6002], ["N", 0.8343, 0.9979, 0.6012], ["N", 0.6682, 0.1618, 0.6006], ["N", 0.8293, 0.4962, 0.5998], ["N", 0.0029, 0.8347, 0.6005], ["N", 0.0055, 0.332, 0.5985], ["Ga", 0.1651, 0.6656, 0.5564], ["Ga", 0.334, 0.0007, 0.5578], ["Ga", 0.1668, 0.1662, 0.5587], ["Ga", 0.3331, 0.4998, 0.557], ["Ga", 0.4995, 0.8327, 0.5568], ["Ga", 0.4991, 0.3318, 0.5577], ["Ga", 0.6676, 0.6673, 0.5573], ["Ga", 0.8344, 0.0, 0.5579], ["Ga", 0.6671, 0.1663, 0.5575], ["Ga", 0.8326, 0.4995, 0.5573], ["Ga", 0.0002, 0.8342, 0.5576], ["Ga", 0.0014, 0.3334, 0.5567], ["N", 0.0, 0.5, 0.5433], ["N", 0.1667, 0.8333, 0.5433], ["N", 0.0, 0.0, 0.5433], ["N", 0.1667, 0.3333, 0.5433], ["N", 0.3333, 0.6667, 0.5433], ["N", 0.3333, 0.1667, 0.5433], ["N", 0.5, 0.5, 0.5433], ["N", 0.6667, 0.8333, 0.5433], ["N", 0.5, 0.0, 0.5433], ["N", 0.6667, 0.3333, 0.5433], ["N", 0.8333, 0.6667, 0.5433], ["N", 0.8333, 0.1667, 0.5433], ["Ga", 0.0, 0.5, 0.5004], ["Ga", 0.1667, 0.8333, 0.5004], ["Ga", 0.0, 0.0, 0.5004], ["Ga", 0.1667, 0.3333, 0.5004], ["Ga", 0.3333, 0.6667, 0.5004], ["Ga", 0.3333, 0.1667, 0.5004], ["Ga", 0.5, 0.5, 0.5004], ["Ga", 0.6667, 0.8333, 0.5004], ["Ga", 0.5, 0.0, 0.5004], ["Ga", 0.6667, 0.3333, 0.5004], ["Ga", 0.8333, 0.6667, 0.5004], ["Ga", 0.8333, 0.1667, 0.5004], ["N", 0.1667, 0.6667, 0.4864], ["N", 0.3333, 1.0, 0.4864], ["N", 0.1667, 0.1667, 0.4864], ["N", 0.3333, 0.5, 0.4864], ["N", 0.5, 0.8333, 0.4864], ["N", 0.5, 0.3333, 0.4864], ["N", 0.6667, 0.6667, 0.4864], ["N", 0.8333, 1.0, 0.4864], ["N", 0.6667, 0.1667, 0.4864], ["N", 0.8333, 0.5, 0.4864], ["N", 0.0, 0.8333, 0.4864], ["N", 1.0, 0.3333, 0.4864], ["Ga", 0.1667, 0.6667, 0.4436], ["Ga", 0.3333, 1.0, 0.4436], ["Ga", 0.1667, 0.1667, 0.4436], ["Ga", 0.3333, 0.5, 0.4436], ["Ga", 0.5, 0.8333, 0.4436], ["Ga", 0.5, 0.3333, 0.4436], ["Ga", 0.6667, 0.6667, 0.4436], ["Ga", 0.8333, 1.0, 0.4436], ["Ga", 0.6667, 0.1667, 0.4436], ["Ga", 0.8333, 0.5, 0.4436], ["Ga", 0.0, 0.8333, 0.4436], ["Ga", 1.0, 0.3333, 0.4436], ["N", 0.0, 0.5, 0.4296], ["N", 0.1667, 0.8333, 0.4296], ["N", 0.0, 0.0, 0.4296], ["N", 0.1667, 0.3333, 0.4296], ["N", 0.3333, 0.6667, 0.4296], ["N", 0.3333, 0.1667, 0.4296], ["N", 0.5, 0.5, 0.4296], ["N", 0.6667, 0.8333, 0.4296], ["N", 0.5, 0.0, 0.4296], ["N", 0.6667, 0.3333, 0.4296], ["N", 0.8333, 0.6667, 0.4296], ["N", 0.8333, 0.1667, 0.4296], ["Ga", 0.0, 0.5, 0.3867], ["Ga", 0.1667, 0.8333, 0.3867], ["Ga", 0.0, 0.0, 0.3867], ["Ga", 0.1667, 0.3333, 0.3867], ["Ga", 0.3333, 0.6667, 0.3867], ["Ga", 0.3333, 0.1667, 0.3867], ["Ga", 0.5, 0.5, 0.3867], ["Ga", 0.6667, 0.8333, 0.3867], ["Ga", 0.5, 0.0, 0.3867], ["Ga", 0.6667, 0.3333, 0.3867], ["Ga", 0.8333, 0.6667, 0.3867], ["Ga", 0.8333, 0.1667, 0.3867], ["N", 0.1667, 0.6667, 0.3727], ["N", 0.3333, 1.0, 0.3727], ["N", 0.1667, 0.1667, 0.3727], ["N", 0.3333, 0.5, 0.3727], ["N", 0.5, 0.8333, 0.3727], ["N", 0.5, 0.3333, 0.3727], ["N", 0.6667, 0.6667, 0.3727], ["N", 0.8333, 1.0, 0.3727], ["N", 0.6667, 0.1667, 0.3727], ["N", 0.8333, 0.5, 0.3727], ["N", 0.0, 0.8333, 0.3727], ["N", 1.0, 0.3333, 0.3727], ["H", 0.3333, 1.0, 0.3504], ["H", 0.1667, 0.1667, 0.3504], ["H", 0.3333, 0.5, 0.3504], ["H", 0.5, 0.8333, 0.3504], ["H", 0.6667, 0.6667, 0.3504], ["H", 0.6667, 0.1667, 0.3504], ["H", 0.8333, 0.5, 0.3504], ["H", 0.0, 0.8333, 0.3504], ["H", 1.0, 0.3333, 0.3504], ["Ga", 0.0035, 0.5049, 0.001], ["Ga", 0.1687, 0.8311, 0.0025], ["Ga", 0.0029, 0.9979, 0.9983], ["Ga", 0.168, 0.3368, 0.9999], ["Ga", 0.3276, 0.6688, 0.9999], ["Ga", 0.3371, 0.1721, 0.0009], ["Ga", 0.499, 0.502, 0.9988], ["Ga", 0.6614, 0.8366, 0.9998], ["Ga", 0.5012, 0.0127, 0.9976], ["Ga", 0.6675, 0.3374, 0.0024], ["Ga", 0.8365, 0.6683, 0.0], ["Ga", 0.8348, 0.1682, 0.999], ["N", 0.1671, 0.6662, 0.0165], ["N", 0.3337, 0.0034, 0.0139], ["N", 0.1668, 0.1678, 0.0131], ["N", 0.3348, 0.5051, 0.0135], ["N", 0.4951, 0.8399, 0.0126], ["N", 0.5005, 0.3395, 0.0155], ["N", 0.667, 0.6702, 0.0128], ["N", 0.8351, 0.0003, 0.0128], ["N", 0.6698, 0.1694, 0.014], ["N", 0.836, 0.502, 0.0146], ["N", 0.0021, 0.8342, 0.0145], ["N", 0.0004, 0.335, 0.0137], ["Ga", 0.1668, 0.6662, 0.058], ["Ga", 0.3341, 0.0006, 0.0567], ["Ga", 0.1664, 0.1665, 0.0563], ["Ga", 0.3339, 0.5008, 0.0564], ["Ga", 0.4989, 0.8346, 0.056], ["Ga", 0.4999, 0.3347, 0.0574], ["Ga", 0.6665, 0.6668, 0.0561], ["Ga", 0.834, 0.0001, 0.056], ["Ga", 0.6671, 0.1663, 0.0566], ["Ga", 0.834, 0.5004, 0.0571], ["Ga", 0.9999, 0.8336, 0.0568], ["Ga", 0.9999, 0.3334, 0.0565], ["N", 0.0, 0.5, 0.0709], ["N", 0.1667, 0.8333, 0.0709], ["N", 0.0, 0.0, 0.0709], ["N", 0.1667, 0.3333, 0.0709], ["N", 0.3333, 0.6667, 0.0709], ["N", 0.3333, 0.1667, 0.0709], ["N", 0.5, 0.5, 0.0709], ["N", 0.6667, 0.8333, 0.0709], ["N", 0.5, 0.0, 0.0709], ["N", 0.6667, 0.3333, 0.0709], ["N", 0.8333, 0.6667, 0.0709], ["N", 0.8333, 0.1667, 0.0709], ["Ga", 0.0, 0.5, 0.1137], ["Ga", 0.1667, 0.8333, 0.1137], ["Ga", 0.0, 0.0, 0.1137], ["Ga", 0.1667, 0.3333, 0.1137], ["Ga", 0.3333, 0.6667, 0.1137], ["Ga", 0.3333, 0.1667, 0.1137], ["Ga", 0.5, 0.5, 0.1137], ["Ga", 0.6667, 0.8333, 0.1137], ["Ga", 0.5, 0.0, 0.1137], ["Ga", 0.6667, 0.3333, 0.1137], ["Ga", 0.8333, 0.6667, 0.1137], ["Ga", 0.8333, 0.1667, 0.1137], ["N", 0.1667, 0.6667, 0.1277], ["N", 0.3333, 1.0, 0.1277], ["N", 0.1667, 0.1667, 0.1277], ["N", 0.3333, 0.5, 0.1277], ["N", 0.5, 0.8333, 0.1277], ["N", 0.5, 0.3333, 0.1277], ["N", 0.6667, 0.6667, 0.1277], ["N", 0.8333, 1.0, 0.1277], ["N", 0.6667, 0.1667, 0.1277], ["N", 0.8333, 0.5, 0.1277], ["N", 0.0, 0.8333, 0.1277], ["N", 1.0, 0.3333, 0.1277], ["Ga", 0.1667, 0.6667, 0.1705], ["Ga", 0.3333, 1.0, 0.1705], ["Ga", 0.1667, 0.1667, 0.1705], ["Ga", 0.3333, 0.5, 0.1705], ["Ga", 0.5, 0.8333, 0.1705], ["Ga", 0.5, 0.3333, 0.1705], ["Ga", 0.6667, 0.6667, 0.1705], ["Ga", 0.8333, 1.0, 0.1705], ["Ga", 0.6667, 0.1667, 0.1705], ["Ga", 0.8333, 0.5, 0.1705], ["Ga", 0.0, 0.8333, 0.1705], ["Ga", 1.0, 0.3333, 0.1705], ["N", 0.0, 0.5, 0.1845], ["N", 0.1667, 0.8333, 0.1845], ["N", 0.0, 0.0, 0.1845], ["N", 0.1667, 0.3333, 0.1845], ["N", 0.3333, 0.6667, 0.1845], ["N", 0.3333, 0.1667, 0.1845], ["N", 0.5, 0.5, 0.1845], ["N", 0.6667, 0.8333, 0.1845], ["N", 0.5, 0.0, 0.1845], ["N", 0.6667, 0.3333, 0.1845], ["N", 0.8333, 0.6667, 0.1845], ["N", 0.8333, 0.1667, 0.1845], ["Ga", 0.0, 0.5, 0.2274], ["Ga", 0.1667, 0.8333, 0.2274], ["Ga", 0.0, 0.0, 0.2274], ["Ga", 0.1667, 0.3333, 0.2274], ["Ga", 0.3333, 0.6667, 0.2274], ["Ga", 0.3333, 0.1667, 0.2274], ["Ga", 0.5, 0.5, 0.2274], ["Ga", 0.6667, 0.8333, 0.2274], ["Ga", 0.5, 0.0, 0.2274], ["Ga", 0.6667, 0.3333, 0.2274], ["Ga", 0.8333, 0.6667, 0.2274], ["Ga", 0.8333, 0.1667, 0.2274], ["N", 0.1667, 0.6667, 0.2414], ["N", 0.3333, 1.0, 0.2414], ["N", 0.1667, 0.1667, 0.2414], ["N", 0.3333, 0.5, 0.2414], ["N", 0.5, 0.8333, 0.2414], ["N", 0.5, 0.3333, 0.2414], ["N", 0.6667, 0.6667, 0.2414], ["N", 0.8333, 1.0, 0.2414], ["N", 0.6667, 0.1667, 0.2414], ["N", 0.8333, 0.5, 0.2414], ["N", 0.0, 0.8333, 0.2414], ["N", 1.0, 0.3333, 0.2414], ["H", 0.3333, 1.0, 0.2637], ["H", 0.1667, 0.1667, 0.2637], ["H", 0.3333, 0.5, 0.2637], ["H", 0.5, 0.8333, 0.2637], ["H", 0.6667, 0.6667, 0.2637], ["H", 0.6667, 0.1667, 0.2637], ["H", 0.8333, 0.5, 0.2637], ["H", 0.0, 0.8333, 0.2637], ["H", 1.0, 0.3333, 0.2637], ["O", 0.0573, 0.8905, 0.7558], ["B", 0.213, 0.7152, 0.667], ["O", 0.1799, 0.9208, 0.8405], ["B", 0.7168, 0.7012, 0.7244], ["O", 0.9732, 0.7412, 0.8626], ["O", 0.4799, 0.7942, 0.6927], ["O", 0.523, 0.1332, 0.8187], ["O", 0.9684, 0.3408, 0.8287], ["O", 0.9712, 0.4519, 0.6519], ["O", 0.3462, 0.4139, 0.7868], ["O", 0.8833, 0.1978, 0.6531], ["O", 0.1646, 0.7894, 0.9634], ["O", 0.6007, 0.6124, 0.7082], ["O", 0.3769, 0.2021, 0.9611], ["Tb", 0.7659, 0.7344, 0.8692], ["O", 0.8483, 0.1682, 0.9586], ["O", 0.7563, 0.4035, 0.8342], ["Tb", 0.8281, 0.0129, 0.6855], ["O", 0.6418, 0.8544, 0.6541], ["B", 0.7033, 0.0839, 0.731], ["O", 0.1768, 0.2508, 0.839], ["O", 0.1342, 0.108, 0.7803], ["O", 0.7367, 0.054, 0.8253], ["O", 0.897, 0.1366, 0.7858], ["O", 0.139, 0.6734, 0.9186], ["Tb", 0.489, 0.4426, 0.7444], ["Tb", 0.9152, 0.985, 0.7527], ["O", 0.1106, 0.4343, 0.7621], ["O", 0.5019, 0.083, 0.8698], ["Tb", 0.8182, 0.3637, 0.7222], ["O", 0.497, 0.9599, 0.6552], ["O", 0.4352, 0.8712, 0.7767], ["B", 0.4903, 0.0379, 0.8412], ["Tb", 0.4979, 0.1335, 0.6844], ["O", 0.5669, 0.6776, 0.8452], ["O", 0.9072, 0.456, 0.7683], ["Tb", 0.3633, 0.491, 0.8538], ["O", 0.092, 0.2096, 0.9024], ["O", 0.4202, 0.6167, 0.7572], ["Tb", 0.4743, 0.0828, 0.7633], ["O", 0.7195, 0.6632, 0.7533], ["O", 0.8506, 0.6657, 0.654], ["O", 0.5104, 0.0825, 0.9588], ["O", 0.9205, 0.3539, 0.8906], ["Tb", 0.0008, 0.7767, 0.6871], ["O", 0.3369, 0.3702, 0.7092], ["Tb", 0.0313, 0.813, 0.9324], ["B", 0.3621, 0.5477, 0.7825], ["B", 0.8073, 0.0281, 0.8036], ["O", 0.83, 0.8172, 0.7124], ["O", 0.6462, 0.3097, 0.6541], ["B", 0.5327, 0.8655, 0.6674], ["O", 0.2948, 0.6654, 0.9587], ["O", 0.7038, 0.1677, 0.7543], ["O", 0.4997, 0.2889, 0.7739], ["O", 0.6373, 0.8504, 0.9599], ["O", 0.4894, 0.5067, 0.9576], ["O", 0.2655, 0.9949, 0.7853], ["Tb", 0.9167, 0.6663, 0.7651], ["O", 0.8771, 0.59, 0.7148], ["Tb", 0.6744, 0.4955, 0.6778], ["O", 0.7634, 0.0661, 0.9005], ["Tb", 0.0037, 0.344, 0.9334], ["Tb", 0.4698, 0.6851, 0.9313], ["O", 0.6392, 0.3368, 0.9629], ["Tb", 0.3472, 0.7703, 0.7327], ["Tb", 0.1055, 0.3015, 0.7984], ["O", 0.0116, 0.0986, 0.7135], ["O", 0.6002, 0.3301, 0.7137], ["O", 0.2053, 0.3624, 0.6544], ["O", 0.0071, 0.7349, 0.811], ["O", 0.996, 0.9899, 0.6581], ["Tb", 0.384, 0.5475, 0.6803], ["B", 0.0493, 0.8017, 0.8378], ["O", 0.5232, 0.2486, 0.9186], ["Tb", 0.5533, 0.8124, 0.8117], ["B", 0.5106, 0.2165, 0.9509], ["Tb", 0.95, 0.5145, 0.8601], ["O", 0.3898, 0.9856, 0.7222], ["O", 0.1641, 0.795, 0.6527], ["Tb", 0.918, 0.1766, 0.8668], ["O", 0.2869, 0.6613, 0.6524], ["O", 0.7242, 0.9749, 0.7337], ["B", 0.1623, 0.6648, 0.95], ["O", 0.33, 0.1439, 0.6578], ["O", 0.332, 0.6036, 0.8069], ["Tb", 0.1347, 0.0681, 0.871], ["O", 0.1934, 0.9641, 0.903], ["O", 0.4326, 0.8963, 0.8372], ["O", 0.7366, 0.7513, 0.9152], ["O", 0.6938, 0.127, 0.7033], ["Tb", 0.5748, 0.0552, 0.9146], ["O", 0.4459, 0.8383, 0.9055], ["O", 0.75, 0.5256, 0.8885], ["Tb", 0.3541, 0.2218, 0.8091], ["Tb", 0.2971, 0.3033, 0.9299], ["Tb", 0.1836, 0.1962, 0.6822], ["B", 0.1538, 0.9973, 0.7734], ["Tb", 0.6754, 0.5208, 0.9339], ["O", 0.5159, 0.5135, 0.652], ["Tb", 0.7751, 0.2698, 0.8036], ["O", 0.1848, 0.6992, 0.6961], ["O", 0.8477, 0.6551, 0.9603], ["O", 0.1311, 0.661, 0.763], ["Tb", 0.2678, 0.8262, 0.8822], ["Tb", 0.6008, 0.3245, 0.869], ["O", 0.445, 0.3495, 0.8487], ["B", 0.9441, 0.3331, 0.6665], ["O", 0.9625, 0.3362, 0.6957], ["O", 0.1747, 0.6573, 0.8493], ["O", 0.385, 0.4947, 0.9009], ["O", 0.1729, 0.3391, 0.9596], ["B", 0.0559, 0.5156, 0.7646], ["O", 0.9161, 0.9639, 0.8667], ["O", 0.0034, 0.9715, 0.958], ["Tb", 0.8265, 0.9717, 0.9343], ["O", 0.7743, 0.8956, 0.7965], ["O", 0.0412, 0.5282, 0.9609], ["Tb", 0.2407, 0.7767, 0.8068]]}, "definitions": "The barrier for holes is the channel's valence edge less the insulator's, and that for electrons is the insulator's conduction edge less the channel's. By our own rule, the glass's valence edge passes over one filled level for every 20 anions, which in oxides usually puts it 0.2 to 0.7 eV under the highest, and with nitrogen can put it further. Its conduction edge passes over up to as many empty levels that are spread over fewer than ten atoms.", "run_times": ["r²SCAN and HSE06 on the channel's crystal in our DFT code (4 atoms): 11 s on 16 vCPUs (Intel Xeon).", "melt, quench and vibrations of the glass with PET-MAD, 6 runs (100 atoms): 920 to 1,463 s each on 4 vCPUs (AMD EPYC, Intel Xeon).", "r²SCAN relaxation of the glass in our DFT code, 6 runs (100 atoms): 214 to 857 s each on 16 vCPUs (Intel Xeon).", "levels of the glass in our DFT code, once with HSE06 and twice with dielectric-dependent PBE0, 6 runs (100 atoms): 254 to 576 s each on 16 vCPUs (Intel Xeon).", "melt and quench of the insulator on the channel with PET-MAD, 10 runs (287 atoms): 824 to 1,952 s each on 16 vCPUs (AMD EPYC, Intel Xeon).", "r²SCAN relaxation of the stack in our DFT code, 10 runs (377 atoms): 427 to 1,241 s each on 16 vCPUs (Intel Xeon)."]}